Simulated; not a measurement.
{"material": "I4/mcm Ta₂Ni(101) on I4/m Zr₅Te₄(110)", "family": "joints between two conductors", "design": {"substrate": "Zr5Te4", "film": "Ta2Ni", "fit": 1}, "method": "One abrupt interface between two stoichiometric slabs in vacuum, at 0 K, with the film strained to the substrate. Indices are on the axes of each space group's standard setting. Each crystal was relaxed beforehand in r²SCAN+rVV10 in VASP. The learned potential PET-MAD ranked its faces and endings, and with D3 chose the arrangement, and but for magnetic metals and some other magnets set the film's thinning and inner displacements and each slab's far face, which DFT holds as they are. r²SCAN+rVV10 in our DFT code (PAW, 480 eV, dipole correction) relaxed up to 6 Å on each side of the interface, and the same atoms of each slab alone, for up to three pairs of endings. The values are those of the pair with the highest work of separation less the cost of its two cuts, which is the potential's less what the bare slabs gain in DFT.", "check_against_measurements": {"summary": "The works were compared with published values for 30 pairs. The 6 pairs of solid elements, whose values rest on estimated surface energies, were 0.27 J/m² off (root mean square), but the 24 of a metal on a carbide, nitride or boride, mostly measured as liquid drops and then raised by 28% (the median by which the solid metals' calculated surface energies exceed their liquids' measured surface tensions), were 1.3 J/m² too high on average, and their differences hardly beat predicting none (1.15 against 1.26 J/m²). The work functions of 41 faces, nearly all of elements, were 0.31 eV off, and 0.11 eV too low on average. Works between other compounds, and the distance, are unchecked. About a fifth of the library was added after this comparison: most of its magnets, ordered alloys and semimetals, every crystal of over 24 atoms, and those with Pr, Nd or a noble gas.", "properties": {"work of separation": {"bar": "missed, with an error in a change of 1.18 J/m², against a bar of 0.45 and 1.44 for predicting no change", "least_change_taken_as_resolved": "1.45 J/m²"}, "contact potential": {"bar": "missed, with an error in a change of 0.41 eV, against a bar of 0.30 and 0.82 for predicting no change", "least_change_taken_as_resolved": "0.45 eV"}}}, "warnings": ["Nothing tests whether the two crystals would react, or whether this interface could be grown. Other faces, endings or oxygen contents can give very different values."], "substrate": {"formula": "Zr5Te4", "space_group": "I4/m", "lattice_lengths_A": [10.804, 10.804, 3.87], "face": "(110)", "cells_in_the_ending": 1, "outer_planes_before_relaxing": "ZrTe, Te at 0.8 Å, Zr at 2.1 Å, Zr at 2.5 Å", "bare_work_function_eV": 3.61}, "film": {"formula": "Ta2Ni", "space_group": "I4/mcm", "lattice_lengths_A": [6.167, 6.167, 4.831], "face": "(101)", "cells_in_the_ending": 1, "outer_planes_before_relaxing": "Ta, Ni at 0.3 Å, Ta at 0.7 Å, Ta at 1.9 Å", "note": "The lattice lengths are the unstrained crystal's, and the bare levels the strained film's.", "bare_work_function_eV": 4.46}, "fit": "5 cells of Ta₂Ni(101) on 4 of Zr₅Te₄(110), with [10-1] along [001], in 118.3 Å² and 177 atoms; the film is strained by −0.9% and −1.2% in the plane and +0.9% along its normal", "values": {"work_of_separation_J_per_m2": 2.17, "shortest_distance_across_A": 2.6, "contact_potential_eV": 0.85}, "standard_errors": {}, "definitions": {"work_of_separation_J_per_m2": "The energy to part the interface into two relaxed slabs, with the film still strained.", "shortest_distance_across_A": "The shortest distance between an atom of the substrate and one of the film.", "contact_potential_eV": "The film's work function less the substrate's, on the bare faces that join."}, "search": ["the learned potential PET-MAD, with D3's dispersion, relaxed 48 placings of 3 pairs of endings, and has a work of separation of 2.37 J/m² for this one", "Zr₅Te₄ ends, before relaxing and in one cell of its face, in ZrTe, Te at 0.8 Å, Zr at 2.1 Å, Zr at 2.5 Å", "Ta₂Ni ends, before relaxing and in one cell of its face, in Ta, Ni at 0.3 Å, Ta at 0.7 Å, Ta at 1.9 Å"], "other_endings": ["in the same DFT with Ta₂Ni ending in Ni, Ta at 0.3 Å, Ta at 1.6 Å, Ni at 1.9 Å, which ranks 0.20 J/m² behind: contact potential +0.38 eV and work of separation 2.25 J/m² (its joined cell's furthest atom, of Ni, moved 2.64 Å; less sure, for a rearranged joined cell and a rearranged bare slab)", "in the same DFT with Ta₂Ni ending in Ta, Ta at 1.2 Å, Ni at 1.6 Å, Ta at 1.9 Å, which ranks 0.47 J/m² behind: contact potential −0.17 eV and work of separation 1.98 J/m² (its joined cell's furthest atom, of Zr, moved 3.09 Å; less sure, for a rearranged joined cell)"], "bonding": "shortest distance across 2.60 Å (Ni–Zr, the film's atom first); contacts within 1.17 times their covalent radii and 0.7 Å of both atoms' shortest: Ni–Zr 4.2 per nm² at 2.60–3.34 Å, Ta–Zr 7.6 per nm² at 2.68–3.47 Å, Ni–Te 4.2 per nm² at 2.69–3.03 Å, Ta–Te 8.5 per nm² at 2.71–3.20 Å", "structure": {"cell_A": [[7.739, 0.0, 0.0], [3.87, 15.279, 0.0], [0.0, 0.0, 40.32]], "symbols": "Te Zr Te Zr Zr Zr Te Zr Te Te Zr Te Zr Zr Zr Te Zr Te Te Zr Te Zr Zr Zr Te Zr Te Te Zr Te Zr Zr Zr Te Zr Te Te Zr Te Zr Zr Zr Te Zr Te Te Zr Te Zr Zr Zr Te Zr Te Te Zr Te Zr Zr Zr Te Zr Te Te Zr Te Zr Zr Zr Te Zr Te Ta Ni Ta Ta Ni Ta Ta Ni Ta Ta Ni Ta Ta Ni Ta Ta Ni Ta Ta Ni Ta Ta Ni Ta Ta Ni Ta Ta Ni Ta Ta Ni Ta Ta Ni Ta Ta Ni Ta Ta Ni Ta Ta Ni Ta Ta Ni Ta Ta Ni Ta Ta Ni Ta Ta Ni Ta Ta Ni Ta Ta Ni Ta Ta Ni Ta Ta Ni Ta Ta Ni Ta Ta Ni Ta Ta Ni Ta Ta Ni Ta Ta Ni Ta Ta Ni Ta Ta Ni Ta Ta Ni Ta Ta Ni Ta Ta Ni Ta Ta Ni Ta Ta Ni Ta", "substrate_atoms": 72, "positions_from_the_learned_potential_A": [[3.87, 1.68, 6.87], [3.87, 7.19, 7.22], [1.93, 5.06, 7.65], [1.94, 2.44, 8.95], [3.87, 15.27, 9.47], [3.87, 5.18, 9.87], [3.87, 2.54, 11.18], [1.93, 0.45, 11.89], [1.93, 5.88, 11.97], [1.93, 1.76, 14.52], [1.93, 7.19, 14.59], [3.85, 5.08, 15.32], [3.84, 2.4, 16.66], [5.79, 15.28, 17.04], [1.9, 5.16, 17.53], [1.91, 2.52, 18.94], [3.9, 0.38, 19.52], [3.96, 5.83, 19.52], [5.8, 9.32, 6.87], [5.8, 14.83, 7.22], [3.87, 12.7, 7.65], [3.87, 10.07, 8.95], [1.93, 7.63, 9.47], [5.81, 12.82, 9.87], [5.8, 10.18, 11.18], [3.87, 8.09, 11.89], [3.87, 13.52, 11.97], [3.87, 9.4, 14.52], [3.87, 14.83, 14.59], [5.8, 12.73, 15.25], [5.8, 10.11, 16.62], [3.82, 7.65, 17.05], [3.82, 12.83, 17.38], [3.79, 10.25, 18.83], [5.71, 8.16, 19.35], [5.81, 13.35, 19.43], [7.74, 1.68, 6.87], [7.74, 7.19, 7.22], [5.8, 5.06, 7.65], [5.81, 2.44, 8.95], [7.74, 15.27, 9.47], [7.74, 5.18, 9.87], [7.74, 2.54, 11.18], [5.8, 0.45, 11.89], [5.8, 5.88, 11.97], [5.8, 1.76, 14.52], [5.8, 7.19, 14.59], [7.77, 5.09, 15.27], [7.79, 2.46, 16.63], [9.72, 15.24, 17.05], [5.85, 5.16, 17.43], [5.88, 2.51, 18.8], [7.79, 0.37, 19.87], [7.66, 5.83, 19.59], [9.67, 9.32, 6.87], [9.67, 14.83, 7.22], [7.74, 12.7, 7.65], [7.74, 10.07, 8.95], [5.8, 7.63, 9.47], [9.68, 12.82, 9.87], [9.67, 10.18, 11.18], [7.74, 8.09, 11.89], [7.74, 13.52, 11.97], [7.74, 9.4, 14.52], [7.74, 14.83, 14.59], [9.68, 12.73, 15.18], [9.64, 10.14, 16.58], [7.75, 7.65, 17.04], [7.8, 12.82, 17.37], [7.74, 10.27, 18.9], [9.65, 8.11, 19.61], [9.68, 13.41, 19.58], [10.63, 14.45, 33.45], [5.21, 1.2, 33.31], [7.55, 2.2, 32.84], [1.32, 0.28, 31.72], [3.7, 1.24, 31.36], [6.04, 0.28, 31.05], [7.56, 2.21, 29.81], [2.2, 1.26, 29.48], [4.57, 2.23, 29.12], [6.08, 0.29, 27.92], [0.72, 1.25, 27.57], [6.96, 3.34, 27.22], [4.6, 2.23, 26.03], [6.97, 1.25, 25.65], [1.57, 2.23, 25.32], [6.96, 3.35, 24.08], [5.46, 1.27, 23.78], [0.09, 0.29, 23.31], [1.51, 2.26, 21.99], [3.89, 1.37, 21.94], [6.24, 2.2, 21.61], [6.76, 11.4, 33.45], [5.21, 13.42, 33.31], [7.55, 14.42, 32.84], [9.06, 12.5, 31.72], [3.7, 13.47, 31.36], [6.04, 12.51, 31.05], [7.56, 14.43, 29.81], [9.94, 13.49, 29.48], [4.57, 14.46, 29.12], [6.08, 12.51, 27.92], [8.46, 13.47, 27.57], [3.09, 0.28, 27.22], [4.59, 14.45, 25.98], [6.98, 13.47, 25.65], [9.38, 14.42, 25.3], [3.12, 0.32, 24.2], [5.46, 13.45, 23.76], [7.87, 12.47, 23.38], [9.32, 14.51, 22.17], [4.02, 13.38, 21.66], [6.34, 14.53, 21.8], [6.76, 5.28, 33.45], [5.21, 7.31, 33.31], [7.55, 8.31, 32.84], [9.06, 6.39, 31.72], [3.7, 7.36, 31.36], [6.04, 6.39, 31.05], [7.56, 8.32, 29.81], [2.2, 7.38, 29.48], [4.57, 8.34, 29.12], [6.08, 6.4, 27.92], [8.46, 7.36, 27.57], [6.96, 9.45, 27.22], [4.61, 8.34, 26.01], [6.96, 7.39, 25.71], [9.38, 8.35, 25.37], [7.05, 9.45, 24.03], [5.51, 7.34, 23.75], [7.9, 6.35, 23.68], [9.51, 8.28, 22.47], [4.14, 7.53, 21.68], [6.93, 7.68, 21.67], [2.89, 8.34, 33.45], [9.08, 10.37, 33.31], [3.68, 11.37, 32.84], [5.19, 9.44, 31.72], [7.57, 10.41, 31.36], [9.9, 9.45, 31.05], [3.69, 11.38, 29.81], [6.07, 10.43, 29.48], [8.44, 11.4, 29.12], [9.95, 9.46, 27.92], [4.59, 10.42, 27.57], [10.83, 12.51, 27.22], [8.49, 11.39, 25.98], [3.13, 10.46, 25.63], [5.5, 11.39, 25.3], [10.87, 12.5, 23.92], [9.38, 10.43, 23.69], [4.1, 9.43, 23.43], [5.58, 11.34, 22.21], [7.9, 10.16, 21.58], [10.36, 11.07, 21.49], [2.89, 2.23, 33.45], [1.34, 4.25, 33.31], [3.68, 5.26, 32.84], [5.19, 3.33, 31.72], [7.57, 4.3, 31.36], [2.17, 3.34, 31.05], [3.69, 5.27, 29.81], [6.07, 4.32, 29.48], [8.44, 5.29, 29.12], [2.22, 3.34, 27.92], [4.59, 4.31, 27.57], [3.09, 6.39, 27.22], [8.48, 5.25, 26.06], [3.08, 4.31, 25.67], [5.45, 5.28, 25.34], [3.14, 6.37, 24.09], [1.58, 4.25, 23.68], [3.92, 3.38, 23.45], [5.35, 5.29, 22.27], [7.64, 4.44, 21.81], [2.12, 5.52, 21.58]], "relaxed_positions_A": [[3.87, 1.68, 6.87], [3.87, 7.19, 7.22], [1.93, 5.06, 7.65], [1.94, 2.44, 8.95], [3.87, 15.27, 9.47], [3.87, 5.18, 9.87], [3.87, 2.54, 11.18], [1.93, 0.45, 11.89], [1.93, 5.88, 11.97], [1.93, 1.76, 14.52], [1.93, 7.19, 14.59], [3.85, 5.09, 15.34], [3.85, 2.46, 16.67], [5.8, 15.27, 17.04], [1.91, 5.13, 17.54], [1.9, 2.5, 18.93], [3.9, 0.44, 19.55], [3.94, 5.81, 19.54], [5.8, 9.32, 6.87], [5.8, 14.83, 7.22], [3.87, 12.7, 7.65], [3.87, 10.07, 8.95], [1.93, 7.63, 9.47], [5.81, 12.82, 9.87], [5.8, 10.18, 11.18], [3.87, 8.09, 11.89], [3.87, 13.52, 11.97], [3.87, 9.4, 14.52], [3.87, 14.83, 14.59], [5.8, 12.73, 15.23], [5.79, 10.12, 16.63], [3.81, 7.65, 17.07], [3.84, 12.8, 17.38], [3.79, 10.26, 18.84], [5.69, 8.14, 19.33], [5.82, 13.39, 19.4], [7.74, 1.68, 6.87], [7.74, 7.19, 7.22], [5.8, 5.06, 7.65], [5.81, 2.44, 8.95], [7.74, 15.27, 9.47], [7.74, 5.18, 9.87], [7.74, 2.54, 11.18], [5.8, 0.45, 11.89], [5.8, 5.88, 11.97], [5.8, 1.76, 14.52], [5.8, 7.19, 14.59], [7.76, 5.1, 15.29], [7.78, 2.47, 16.65], [9.71, 15.24, 17.05], [5.84, 5.12, 17.47], [5.88, 2.47, 18.8], [7.8, 0.36, 19.89], [7.66, 5.87, 19.65], [9.67, 9.32, 6.87], [9.67, 14.83, 7.22], [7.74, 12.7, 7.65], [7.74, 10.07, 8.95], [5.8, 7.63, 9.47], [9.68, 12.82, 9.87], [9.67, 10.18, 11.18], [7.74, 8.09, 11.89], [7.74, 13.52, 11.97], [7.74, 9.4, 14.52], [7.74, 14.83, 14.59], [9.68, 12.73, 15.19], [9.65, 10.14, 16.61], [7.77, 7.65, 17.07], [7.78, 12.78, 17.36], [7.73, 10.24, 18.86], [9.66, 8.12, 19.64], [9.67, 13.45, 19.57], [10.57, 14.44, 33.53], [5.15, 1.19, 33.38], [7.5, 2.19, 32.91], [1.27, 0.27, 31.79], [3.64, 1.24, 31.43], [5.98, 0.27, 31.13], [7.5, 2.2, 29.89], [2.15, 1.26, 29.55], [4.52, 2.22, 29.19], [6.03, 0.28, 27.99], [0.66, 1.24, 27.64], [6.91, 3.33, 27.3], [4.57, 2.21, 26.08], [6.94, 1.25, 25.7], [1.55, 2.21, 25.4], [6.94, 3.32, 24.11], [5.47, 1.22, 23.83], [0.11, 0.3, 23.34], [1.54, 2.22, 21.99], [3.9, 1.32, 22.0], [6.22, 2.15, 21.63], [6.7, 11.39, 33.53], [5.15, 13.41, 33.38], [7.5, 14.42, 32.91], [9.01, 12.49, 31.79], [3.64, 13.46, 31.43], [5.98, 12.5, 31.13], [7.5, 14.43, 29.89], [9.89, 13.48, 29.55], [4.52, 14.45, 29.19], [6.03, 12.5, 27.99], [8.4, 13.46, 27.64], [3.04, 0.27, 27.3], [4.56, 14.45, 26.03], [6.95, 13.46, 25.71], [9.35, 14.39, 25.37], [3.12, 0.29, 24.26], [5.47, 13.44, 23.82], [7.91, 12.46, 23.44], [9.36, 14.48, 22.21], [4.01, 13.39, 21.78], [6.37, 14.45, 21.84], [6.7, 5.28, 33.53], [5.15, 7.3, 33.38], [7.5, 8.3, 32.91], [9.01, 6.38, 31.79], [3.64, 7.35, 31.43], [5.98, 6.38, 31.13], [7.5, 8.31, 29.89], [2.15, 7.37, 29.55], [4.52, 8.33, 29.19], [6.03, 6.39, 27.99], [8.4, 7.35, 27.64], [6.91, 9.44, 27.3], [4.59, 8.32, 26.07], [6.94, 7.38, 25.75], [9.36, 8.33, 25.42], [7.03, 9.43, 24.07], [5.49, 7.33, 23.79], [7.87, 6.3, 23.68], [9.53, 8.25, 22.48], [4.15, 7.5, 21.69], [6.9, 7.84, 21.71], [2.83, 8.33, 33.53], [9.02, 10.36, 33.38], [3.63, 11.36, 32.91], [5.14, 9.43, 31.79], [7.51, 10.4, 31.43], [9.85, 9.44, 31.13], [3.64, 11.37, 29.89], [6.02, 10.42, 29.55], [8.39, 11.39, 29.19], [9.9, 9.45, 27.99], [4.53, 10.41, 27.64], [10.77, 12.5, 27.3], [8.46, 11.38, 26.05], [3.09, 10.43, 25.69], [5.48, 11.36, 25.36], [10.87, 12.48, 24.02], [9.37, 10.4, 23.74], [4.11, 9.44, 23.48], [5.62, 11.33, 22.29], [7.97, 10.21, 21.62], [10.45, 11.06, 21.55], [2.83, 2.22, 33.53], [1.28, 4.25, 33.38], [3.63, 5.25, 32.91], [5.14, 3.32, 31.79], [7.51, 4.29, 31.43], [2.11, 3.33, 31.13], [3.64, 5.26, 29.89], [6.02, 4.31, 29.55], [8.39, 5.28, 29.19], [2.16, 3.33, 27.99], [4.53, 4.3, 27.64], [3.04, 6.39, 27.3], [8.45, 5.23, 26.1], [3.06, 4.3, 25.72], [5.44, 5.26, 25.37], [3.13, 6.35, 24.13], [1.58, 4.21, 23.73], [3.94, 3.34, 23.51], [5.36, 5.29, 22.3], [7.65, 4.35, 21.87], [2.11, 5.49, 21.61]], "largest_force_eV_per_A": 0.042}, "run_times": ["structure search with the learned potential PET-MAD and D3 (177 atoms): 330 s on 16 vCPUs (AMD EPYC).", "r²SCAN+rVV10 relaxation of a slab in our DFT code, 7 runs (72 to 177 atoms): 52 to 1,271 s each on 16 vCPUs (AMD EPYC, Intel Xeon).", "r²SCAN+rVV10 single point of a slab in our DFT code, 7 runs (72 to 177 atoms): 42 to 631 s each on 16 vCPUs (AMD EPYC, Intel Xeon)."]}